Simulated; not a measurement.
{"material": "amorphous SiO₂/largely crystalline HfO₂ with an oxide layer of 75% V and 25% Mg", "family": "dipole layers between amorphous silica and largely crystalline hafnia", "design": {"dopant": "Mg", "codopant": "V", "share": 75}, "added_cations_1e14_per_cm2": {"Mg": 1.81, "V": 5.44}, "method": "Learned potentials made this structure. NEP89 quenched the two films, and PET-MAD relaxed them, and then, with every mass set to 25 u, melted the middle of the stack at 5000 K, held it at 3200 K for 4.5 ps, cooled it to 1400 K in 9 ps and then to 100 K, and relaxed it. r²SCAN at 500 eV (PAW, Γ point, dipole correction) then relaxed it for up to 12 steps, towards 0.12 eV/Å. Atoms tagged 0 stayed where the potentials put them, and those tagged 2 moved as one body. The undoped stacks' and crystalline oxides' values were calculated beforehand in the DFT code, with the same PAW files. A threshold shift is the vacuum step of a blank, which is the same stack with a layer of HfO₂, less this stack's.", "check_against_measurements": "This method missed its check: for six elements, differences between mean shifts were 0.32 V off, where 0.25 was allowed and predicting no change gives 0.44. That supports a large change's direction, and not its size. The other quantities are unchecked. No measured shift was compared for V.", "limits": "There is no silicon channel, gate metal or fixed charge, and the layer was put at the interface by hand. The potentials have no explicit long-range electrostatics. PET-MAD's energies favour large dipoles more than r²SCAN's do, so it probably exaggerates differences between layers. The slab's free faces can set its gap. The melt's height is fixed by an assumed volume for each oxide, which the added thickness mostly repeats.", "note": "This is one small glass. Its step scatters from glass to glass by 0.6 to 1.2 V, depending on the layer, so only the mean of many is a prediction. A state's shares are as the DFT code divides it among the atoms, and another division would give other shares.", "zero_of_the_shifts": "The blank only adds HfO₂ to HfO₂, which should shift nothing, yet its vacuum step lies 0.26 ± 0.05 V from that of the stack with no layer, for an unknown cause. So the zero of these shifts is unsure by about that much, and those from the blank were mostly more negative than the measured ones. This layer's mean shift is negative from the blank and positive from the stack with no layer, so the calculation doesn't show which way it moves a threshold.", "threshold_shift_of_all_cells_V": {"mean": -0.154, "standard_error": 0.07, "cells": 122, "mean_from_the_stack_with_no_layer": 0.121}, "r2SCAN": {"vacuum_step_hafnia_less_silica_eV": -1.942, "slab_gap_eV": 1.529, "highest_filled_state_shares": {"Si": 0.04, "O": 0.94, "Hf": 0.0, "V": 0.0, "Mg": 0.02}, "lowest_empty_state_shares": {"Si": 0.0, "O": 0.25, "Hf": 0.03, "V": 0.72, "Mg": 0.0}, "threshold_shift_V": 0.316, "largest_force_left_eV_per_angstrom": 0.099, "dopants": {"Mg": {"effective_coordination_number": 4.04, "oxygen_bond_angstrom": 2.014, "share_of_its_oxygens_on_Si": 0.12, "share_of_its_oxygens_on_Hf": 0.5}, "V": {"effective_coordination_number": 4.05, "oxygen_bond_angstrom": 1.727, "share_of_its_oxygens_on_Si": 0.24, "share_of_its_oxygens_on_Hf": 0.56}}, "Si_O_Si_bridges": 44, "oxygens_on_one_Si": 8, "O_O_bonds": 0}, "structure_from_the_learned_potentials": {"cell_angstrom": [10.5, 10.5, 30.0], "elements": "Si Si O O Si O O Si O Si Si Si O O O O Si Si O O O O Si O O O O O Si O Si O O O O O Si O Si O Si O O O O O O O O O Si O Si Si Si Si O Si O O O O O Si Si O O O O O O Si O O O O O O Hf O O O O O Hf O O Hf O Hf O O Hf O O O Hf Hf O Hf Hf O O Hf O O O O Hf Hf O Hf Hf Hf O O O O Hf O O O O O O O Hf O Hf Hf O O Hf O O O O Hf Hf Hf O Hf O O O O V O O Mg O O O O O O O V O V O O V O Mg V O V O", "tags": "1001111011100101110100101010010110101001110001111110100011100001001110101122122121122222211111211212222112122221212111122211111121222121212111221111111111111111111111111", "positions_angstrom": [[5.524, 4.447, 14.261], [10.06, 7.42, 6.562], [2.42, 7.739, 7.701], [3.744, 8.116, 10.0], [1.048, 10.466, 13.782], [0.638, 3.47, 9.689], [7.564, 3.384, 11.01], [6.4, 3.985, 7.109], [6.231, 0.046, 11.277], [2.668, 1.631, 11.988], [8.506, 2.207, 11.638], [7.18, 6.887, 6.256], [9.618, 8.591, 7.614], [4.256, 1.459, 11.876], [2.889, 2.609, 8.625], [0.269, 9.783, 12.546], [0.701, 3.653, 11.291], [7.536, 4.637, 9.942], [6.654, 5.325, 6.166], [0.519, 5.2, 11.649], [2.307, 5.9, 5.905], [6.117, 7.909, 5.525], [4.942, 5.157, 11.35], [0.992, 3.598, 7.099], [4.076, 4.288, 10.288], [8.722, 7.001, 5.696], [9.922, 7.565, 11.408], [6.251, 1.048, 8.672], [8.091, 9.01, 7.979], [5.162, 4.276, 12.705], [3.432, 8.661, 8.551], [1.98, 0.832, 10.787], [2.321, 0.852, 13.373], [0.709, 1.144, 8.546], [8.86, 5.516, 10.193], [4.889, 4.062, 7.678], [9.569, 5.992, 11.6], [2.571, 5.163, 8.379], [4.986, 8.916, 6.15], [2.009, 7.963, 11.938], [1.52, 0.084, 9.447], [0.718, 9.286, 9.972], [0.806, 8.001, 5.658], [0.138, 6.085, 7.323], [6.625, 2.439, 6.528], [5.397, 0.402, 13.963], [8.412, 1.136, 10.422], [6.478, 3.324, 14.872], [10.007, 2.732, 11.896], [8.754, 5.688, 12.911], [3.584, 7.944, 11.584], [2.778, 10.134, 8.544], [0.601, 8.622, 11.454], [1.266, 2.675, 8.434], [3.678, 4.028, 8.745], [6.469, 0.862, 7.048], [6.266, 5.508, 10.482], [5.062, 0.134, 12.387], [4.21, 4.525, 15.278], [7.447, 4.266, 8.308], [7.717, 10.283, 6.992], [4.834, 8.659, 7.757], [3.55, 8.438, 5.464], [7.088, 0.336, 9.942], [1.484, 5.181, 7.153], [7.299, 7.582, 7.742], [2.091, 3.131, 11.967], [7.706, 9.421, 9.468], [0.024, 1.041, 14.44], [5.354, 0.035, 6.123], [4.28, 9.201, 12.334], [2.321, 7.546, 6.086], [3.548, 2.021, 16.03], [7.938, 8.909, 18.623], [3.589, 4.395, 24.485], [6.034, 7.889, 24.533], [10.303, 0.896, 20.736], [6.354, 6.137, 22.721], [7.471, 0.889, 23.001], [2.401, 7.835, 20.895], [3.633, 6.134, 22.525], [2.706, 9.574, 18.831], [10.127, 7.891, 20.576], [8.888, 9.637, 22.524], [7.471, 4.388, 23.007], [8.842, 7.889, 24.482], [3.588, 0.89, 24.476], [2.222, 7.886, 23.002], [6.029, 0.884, 24.526], [9.364, 5.97, 20.469], [7.818, 0.862, 20.787], [2.504, 0.774, 20.921], [1.167, 7.941, 19.174], [5.03, 4.424, 20.444], [8.835, 0.891, 24.477], [5.456, 6.558, 18.925], [4.104, 8.217, 17.506], [10.136, 6.137, 24.11], [8.72, 9.597, 14.972], [2.222, 4.388, 23.007], [4.887, 9.635, 24.104], [6.353, 2.639, 22.718], [1.108, 9.638, 22.723], [7.759, 3.231, 16.441], [7.548, 8.18, 20.917], [6.033, 4.384, 24.536], [4.881, 3.65, 17.929], [8.881, 2.642, 22.524], [4.885, 6.136, 24.112], [2.219, 0.889, 23.005], [3.632, 2.645, 22.526], [1.236, 4.109, 19.097], [7.474, 7.887, 23.006], [3.958, 2.65, 20.446], [1.103, 6.136, 22.716], [0.029, 9.742, 18.843], [2.963, 6.909, 18.658], [7.796, 3.139, 18.572], [8.962, 2.548, 20.295], [8.84, 4.395, 24.482], [3.635, 9.635, 22.52], [1.102, 2.638, 22.715], [5.399, 9.156, 18.838], [6.79, 5.122, 17.004], [10.267, 4.157, 20.602], [5.058, 7.95, 20.882], [1.232, 0.839, 19.339], [0.408, 6.009, 19.037], [10.134, 9.636, 24.112], [3.904, 6.318, 20.409], [0.784, 7.885, 24.532], [0.778, 0.889, 24.534], [4.884, 2.637, 24.111], [2.492, 4.505, 20.69], [0.782, 4.385, 24.533], [7.744, 4.351, 20.844], [3.591, 7.888, 24.475], [4.069, 9.76, 20.441], [10.133, 2.638, 24.109], [6.551, 4.694, 19.118], [0.041, 2.448, 18.77], [9.053, 9.728, 20.375], [6.358, 9.636, 22.713], [8.881, 6.139, 22.524], [9.21, 4.2, 15.836], [0.669, 6.673, 14.649], [8.826, 0.697, 14.55], [5.848, 7.729, 16.55], [8.482, 1.407, 16.02], [9.029, 8.703, 16.841], [7.85, 6.332, 19.19], [2.972, 7.331, 16.022], [4.998, 1.011, 20.346], [8.111, 1.45, 13.056], [6.223, 5.942, 14.429], [1.489, 9.377, 14.876], [4.036, 9.83, 16.266], [6.65, 7.942, 19.452], [2.587, 2.43, 19.005], [4.769, 0.719, 15.639], [2.251, 4.323, 17.239], [4.244, 6.514, 11.914], [1.397, 7.776, 15.611], [6.0, 1.063, 16.593], [9.477, 5.673, 14.652], [6.814, 6.492, 15.961], [0.461, 7.978, 17.069], [3.698, 3.631, 16.701], [8.4, 7.043, 15.864]]}, "structure_after_r2SCAN": {"cell_angstrom": [10.5, 10.5, 30.0], "elements": "Si Si O O Si O O Si O Si Si Si O O O O Si Si O O O O Si O O O O O Si O Si O O O O O Si O Si O Si O O O O O O O O O Si O Si Si Si Si O Si O O O O O Si Si O O O O O O Si O O O O O O Hf O O O O O Hf O O Hf O Hf O O Hf O O O Hf Hf O Hf Hf O O Hf O O O O Hf Hf O Hf Hf Hf O O O O Hf O O O O O O O Hf O Hf Hf O O Hf O O O O Hf Hf Hf O Hf O O O O V O O Mg O O O O O O O V O V O O V O Mg V O V O", "tags": "1001111011100101110100101010010110101001110001111110100011100001001110101122122121122222211111211212222112122221212111122211111121222121212111221111111111111111111111111", "positions_angstrom": [[5.364, 4.621, 14.155], [10.06, 7.42, 6.562], [2.42, 7.739, 7.701], [3.727, 8.16, 10.015], [0.889, 10.604, 13.677], [0.615, 3.485, 9.665], [7.512, 3.47, 10.96], [6.4, 3.985, 7.109], [6.209, 0.083, 11.274], [2.624, 1.678, 11.944], [8.45, 2.307, 11.58], [7.18, 6.887, 6.256], [9.618, 8.591, 7.614], [4.21, 1.5, 11.855], [2.889, 2.609, 8.625], [0.142, 9.921, 12.426], [0.659, 3.704, 11.257], [7.501, 4.724, 9.902], [6.654, 5.325, 6.166], [0.474, 5.254, 11.596], [2.307, 5.9, 5.905], [6.117, 7.909, 5.525], [4.901, 5.248, 11.284], [0.992, 3.598, 7.099], [4.052, 4.321, 10.274], [8.722, 7.001, 5.696], [9.879, 7.62, 11.425], [6.251, 1.048, 8.672], [8.091, 9.01, 7.979], [5.11, 4.333, 12.608], [3.432, 8.661, 8.551], [1.967, 0.828, 10.768], [2.215, 0.934, 13.332], [0.709, 1.144, 8.546], [8.828, 5.598, 10.134], [4.889, 4.062, 7.678], [9.524, 6.044, 11.554], [2.571, 5.163, 8.379], [4.986, 8.916, 6.15], [1.962, 8.094, 11.954], [1.514, 0.079, 9.426], [0.689, 9.29, 9.924], [0.806, 8.001, 5.658], [0.138, 6.085, 7.323], [6.625, 2.439, 6.528], [5.347, 0.52, 13.946], [8.386, 1.187, 10.414], [6.232, 3.466, 14.828], [9.955, 2.8, 11.866], [8.666, 5.697, 12.825], [3.537, 8.018, 11.595], [2.778, 10.134, 8.544], [0.54, 8.693, 11.424], [1.266, 2.675, 8.434], [3.678, 4.028, 8.745], [6.469, 0.862, 7.048], [6.22, 5.604, 10.412], [5.033, 0.19, 12.372], [3.999, 4.806, 15.083], [7.447, 4.266, 8.308], [7.717, 10.283, 6.992], [4.834, 8.659, 7.757], [3.55, 8.438, 5.464], [7.082, 0.35, 9.94], [1.484, 5.181, 7.153], [7.299, 7.582, 7.742], [2.05, 3.177, 11.92], [7.716, 9.439, 9.472], [-0.13, 1.166, 14.37], [5.354, 0.035, 6.123], [4.26, 9.254, 12.356], [2.321, 7.546, 6.086], [3.345, 2.292, 15.808], [7.567, 9.199, 18.367], [3.151, 4.721, 24.214], [5.596, 8.216, 24.262], [9.903, 1.169, 20.434], [5.916, 6.464, 22.45], [7.033, 1.216, 22.73], [1.998, 8.147, 20.644], [3.195, 6.461, 22.254], [2.294, 9.893, 18.593], [9.731, 8.222, 20.315], [8.45, 9.963, 22.253], [7.033, 4.715, 22.736], [8.404, 8.216, 24.211], [3.15, 1.217, 24.205], [1.784, 8.213, 22.732], [5.591, 1.211, 24.255], [8.99, 6.287, 20.222], [7.414, 1.169, 20.535], [2.073, 1.112, 20.644], [0.798, 8.254, 18.93], [4.628, 4.75, 20.218], [8.397, 1.218, 24.206], [5.068, 6.872, 18.646], [3.836, 8.41, 17.242], [9.698, 6.464, 23.839], [8.517, 9.763, 14.83], [1.784, 4.715, 22.736], [4.449, 9.962, 23.834], [5.915, 2.966, 22.448], [0.67, 9.964, 22.452], [7.52, 3.389, 16.356], [7.13, 8.522, 20.66], [5.595, 4.711, 24.266], [4.499, 3.959, 17.742], [8.443, 2.969, 22.254], [4.447, 6.462, 23.842], [1.781, 1.216, 22.734], [3.194, 2.972, 22.255], [0.821, 4.407, 18.798], [7.036, 8.213, 22.736], [3.526, 2.975, 20.168], [0.665, 6.463, 22.445], [-0.396, 10.026, 18.5], [2.598, 7.23, 18.422], [7.364, 3.382, 18.424], [8.577, 2.844, 20.064], [8.402, 4.721, 24.212], [3.197, 9.961, 22.249], [0.664, 2.964, 22.444], [5.03, 9.478, 18.587], [6.518, 5.353, 16.819], [9.873, 4.462, 20.338], [4.649, 8.259, 20.607], [0.829, 1.134, 19.031], [0.032, 6.317, 18.806], [9.696, 9.963, 23.841], [3.506, 6.624, 20.16], [0.346, 8.212, 24.262], [0.34, 1.216, 24.263], [4.446, 2.964, 23.841], [2.074, 4.804, 20.403], [0.344, 4.712, 24.262], [7.352, 4.681, 20.604], [3.153, 8.215, 24.204], [3.651, 10.084, 20.174], [9.695, 2.964, 23.839], [6.166, 4.998, 18.908], [-0.382, 2.754, 18.5], [8.637, 10.032, 20.093], [5.92, 9.962, 22.442], [8.443, 6.466, 22.253], [8.987, 4.384, 15.835], [0.48, 6.761, 14.445], [8.658, 0.87, 14.485], [5.625, 7.978, 16.336], [8.302, 1.572, 15.962], [8.817, 8.953, 16.708], [7.459, 6.649, 18.97], [2.785, 7.461, 15.777], [4.568, 1.341, 20.079], [7.977, 1.628, 13.01], [6.119, 6.094, 14.264], [1.269, 9.478, 14.75], [3.756, 10.089, 16.103], [6.25, 8.264, 19.189], [2.168, 2.731, 18.711], [4.567, 0.958, 15.524], [1.908, 4.607, 16.951], [4.174, 6.569, 11.901], [1.184, 7.867, 15.413], [5.739, 1.292, 16.551], [9.283, 5.795, 14.595], [6.619, 6.727, 15.794], [0.232, 8.132, 16.845], [3.38, 3.916, 16.464], [8.223, 7.228, 15.765]]}, "run_times": ["melt and quench of 2 cells with the learned potential PET-MAD, 64 runs (169 atoms): 4,422 to 5,879 s each on 4 vCPUs (AMD EPYC).", "r²SCAN relaxation, 128 runs (169 atoms): 109 to 1,428 s each on 16 vCPUs (AMD EPYC, Intel Xeon).", "HSE06 single point, 4 runs (169 atoms): 686 to 1,022 s each on 16 vCPUs (AMD EPYC)."]}